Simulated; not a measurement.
{"formula": "Na3MgHP2O8", "space_group": "P-1", "property": "band gap", "method": {"name": "HSE06, without phonons or spin–orbit coupling, but for the values that name the coupling", "program": "dft"}, "values": {"band_gap_eV": 6.94, "gap_type": "direct", "valence_top_at": "Γ", "conduction_bottom_at": "Γ", "least_direct_gap_eV": 6.94, "band_gap_with_spin_orbit_eV": 6.94}, "structure": {"cell": {"a": 5.148, "b": 5.196, "c": 6.806, "alpha": 90.42, "beta": 91.74, "gamma": 117.17}, "sites": [["Na", "1a", 0, 0, 0], ["Na", "2i", 0.3375, 0.7029, 0.713], ["Mg", "1b", 0, 0, 0.5], ["H", "1c", 0, 0.5, 0], ["P", "2i", 0.3384, 0.6451, 0.2568], ["O", "2i", 0.2114, 0.3177, 0.2887], ["O", "2i", 0.2146, 0.783, 0.4006], ["O", "2i", 0.2414, 0.6863, 0.0428], ["O", "2i", 0.3269, 0.2078, 0.7275]], "relaxed_in": "r²SCAN", "starting_structure": "a measured one from the Crystallography Open Database"}, "ground_state": {"method": "r²SCAN", "program": "dft", "energy_above_hull_meV_per_atom": 0, "band_gap_eV": 5.84, "magnetic_order": "none"}, "notes_on_the_results": {"notes": ["Spin–orbit coupling doesn't change the gap in r²SCAN on this structure, and so is taken not to change HSE06's."], "on_the_method": {"known_error": "In our tests on 19 crystals other than halides to which it gave over 6 eV, HSE06 missed the measured gap, mostly an edge of absorption, by 0.65 eV on average, and was usually too narrow."}}, "run_times": {"this_property": ["HSE06 single point with band energies (15 atoms, 48 k-points, bands at 5 k-points): 14 s on 16 vCPUs (AMD EPYC).", "r²SCAN+SOC single point with band energies (15 atoms, 75 k-points, with a search for the band edges over many further k-points): 16 s on 16 vCPUs (AMD EPYC).", "Together these used 8.0 vCPU-minutes.", "Of these, the runs added for a study of the band edges with spin–orbit coupling (methods run: r²SCAN+SOC) used 4.3 vCPU-minutes.", "A calculation may also rest on runs that weren't added for it."]}}